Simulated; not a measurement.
{"formula": "RbTlFe2Cl8", "space_group": "C2/m", "property": "altermagnetism and spin splitting", "method": {"name": "r²SCAN+U+rVV10 (U = 2.5 eV on Fe)", "program": "dft", "known_error": "Its classing of a given order agreed with a second analysis for all 137 antiferromagnets in our tests, so it is as sure as the calculated order and structure."}, "notes": ["These values belong to the calculated collinear order, which may well not be the real one, and another order would have others.", "The values leave out spin–orbit coupling.", "The remaining notes are on the crystal's structure and ground state.", "In our tests on five chlorides and bromides, the gap in r²SCAN with a U was up to 1.5 eV too narrow.", "r²SCAN+U+rVV10 can choose the wrong magnetic order, or give one to a crystal that really has none."], "caution": "The crystal's structure or ground state is in some doubt; see the notes after the results.", "values": {"is_altermagnet": false, "largest_spin_moment_within_a_sphere_μB": 3.9}, "structure": {"cell": {"a": 9.901, "b": 7.129, "c": 10.463, "beta": 91.24}, "sites": [["Rb", "2a", 0, 0, 0], ["Tl", "2c", 0, 0, 0.5], ["Fe", "4i", 0.441, 0, 0.7452], ["Cl", "4i", 0.3245, 0, 0.5631], ["Cl", "4i", 0.3304, 0, 0.9263], ["Cl", "8j", 0.0736, 0.2501, 0.7463]], "relaxed_in": "r²SCAN+U+rVV10 (U = 2.5 eV on Fe)", "starting_structure": "a calculated one from the Alexandria database"}, "ground_state": {"method": "r²SCAN+U+rVV10", "program": "dft", "energy_above_hull_meV_per_atom": 26, "magnetic_order": "antiferromagnetic"}, "notes_on_the_results": {"notes": ["In the calculated order, spins are parallel out to 5.43 Å, and opposed in half of the Fe–Fe pairs at 6.10 Å and in all at 7.13 Å. The real crystal's pattern can be another.", "It isn't an altermagnet, since a translation takes one spin's atoms to the other's, which makes the two spins' bands the same at every k-point. None of the orders that were searched is one.", "The remaining notes are on the crystal's structure and ground state.", "The crystal's relaxation moved far from the starting structure."]}}